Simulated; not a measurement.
{"formula": "BiGeSbO6", "space_group": "P312", "property": "orbital make-up of the electronic states", "method": {"name": "r²SCAN, with Löwdin's projections of the states", "program": "our DFT code", "known_error": "In our tests on 61 crystals, our DFT code and VASP agreed within 0.05 eV on a centre and 1 point on a share nine times in ten, but another choice of orbitals often changes a share by 10 to 60% of itself, and typically moves a centre by 0.1 eV, or by 0.3 for an early metal's d and 0.7 for a metal's p."}, "notes": ["Our DFT code projects the states on free atoms' orbitals, made orthogonal by Löwdin's method, and our own script averages over energy, so counts and shares are approximate.", "A shell's centre is the mean energy of the middle 80% of its filled states, over all its element's atoms, and its marks are the means around their 10% and 90% points. Its count includes its share of the bonds, so a formally empty shell has one too.", "What a shell has below the lowest energy that is counted, as in the 2s bands of N, O and F, is left out, so its count can be short.", "Energies are from the valence-band top, and states are counted down to −12 eV, or −17 for Bi 6s, Ge 4s and Sb 5s. A shell may have gaps between its marks, so its centre is a mean and needn't be a level. Weight in a distant band can pull a mark far out, and the centre too.", "The shares of the highest filled and the lowest empty state are means over any states that are degenerate with them. Those within 0.3 eV can differ, since a flatter band nearby can outweigh that state.", "The rest of the states lies in shells that aren't named, such as most elements' outer s, or in no orbital, as between the atoms.", "These states are calculated without spin–orbit coupling, which would split Bi 6p and Sb 5p.", "The remaining notes are on the crystal's structure and ground state.", "With spin–orbit coupling a gap in r²SCAN is usually too narrow, so it needn't be nearer the real one than the gap without."], "structure": {"cell": {"a": 5.139, "c": 5.016}, "sites": [["Bi", "1a", 0, 0, 0], ["Ge", "1d", "1/3", "2/3", 0.5], ["Sb", "1f", "2/3", "1/3", 0.5], ["O", "6l", 0.0118, 0.3778, 0.2868]], "relaxed_in": "r²SCAN", "starting_structure": "a calculated one, made by putting other elements into a structure from the Materials Project or the Crystallography Open Database and relaxing it with the learned potential PET-OMat"}, "values": {"filled_shells": {"Bi 6s": {"electrons_per_atom": 1.9, "centre_eV": -8.41, "lower_mark_eV": -10.3, "upper_mark_eV": -0.9}, "Bi 6p": {"electrons_per_atom": 1.2, "centre_eV": -4.29, "lower_mark_eV": -6.6, "upper_mark_eV": -2.5}, "Ge 4s": {"electrons_per_atom": 0.6, "centre_eV": -8.15, "lower_mark_eV": -9.5, "upper_mark_eV": -6.3}, "Ge 4p": {"electrons_per_atom": 0.9, "centre_eV": -5.07, "lower_mark_eV": -6.1, "upper_mark_eV": -3.3}, "Sb 5s": {"electrons_per_atom": 0.7, "centre_eV": -8.58, "lower_mark_eV": -9.6, "upper_mark_eV": -6.5}, "Sb 5p": {"electrons_per_atom": 1.1, "centre_eV": -5.16, "lower_mark_eV": -6.1, "upper_mark_eV": -3.2}, "O 2p": {"electrons_per_atom": 5.0, "centre_eV": -3.18, "lower_mark_eV": -6.8, "upper_mark_eV": -1.3}}, "shares_within_0.3_eV_of_the_valence_band_top_percent": {"O 2p": 78, "Bi 6s": 18, "Bi 6p": 1, "the rest": 3}, "shares_within_0.3_eV_of_the_conduction_band_bottom_percent": {"Bi 6p": 33, "O 2p": 21, "Sb 5s": 18, "Ge 4s": 8, "the rest": 20}, "shares_of_the_highest_filled_state_percent": {"O 2p": 79, "Bi 6s": 19, "the rest": 2}, "shares_of_the_lowest_empty_state_percent": {"Bi 6p": 35, "O 2p": 18, "Sb 5s": 17, "Ge 4s": 9, "the rest": 21}}, "ground_state": {"method": "r²SCAN", "program": "our DFT code", "energy_above_hull_meV_per_atom": 4, "magnetic_order": "none"}, "notes_on_the_results": {"notes": ["The remaining notes are on the crystal's structure and ground state.", "Without spin–orbit coupling, a wide gap in r²SCAN of an oxide of Bi is typically within about 10% of the measured edge of absorption."]}, "run_times": {"this_property": ["Our DFT code, r²SCAN single point with density of states (9 atoms, 180 k-points, 1,859-point k-mesh for the density of states): 15 s on 16 vCPUs (AMD EPYC)."]}}